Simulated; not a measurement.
{"formula": "FeTe", "space_group": "Cmme", "property": "the elastic constants, and the bulk, shear and Young's moduli", "method": {"name": "small strains, starting from the crystal as relaxed in r²SCAN", "program": "VASP 6.6.1", "run_in": "r²SCAN", "as_run": ["VASP strained the relaxed crystal, in r²SCAN."], "by_quantity": ["bulk modulus: r²SCAN, Hill's mean"], "in_general": "The cell is strained slightly along each independent direction, its atoms are relaxed, and the elastic constants are read from the stresses, in the ground state's own method and magnetic order. The moduli are Hill's means for a dense polycrystal at 0 K. They say how a perfect crystal gives at first, and nothing of when it yields or breaks. Our DFT code, VASP or ABINIT gives the forces and stresses, and our own scripts fit the constants to them. Outside our DFT code they also relax the atoms, and they correct VASP's stress for its cutoff.", "caveats": ["Real crystals have extra Fe between the layers, as in Fe₁.₀₅Te. It is left out here."]}, "notes": ["VASP strained the relaxed crystal, in r²SCAN."], "caution": "Some of these results are doubtful; see the notes after them.", "values": {"bulk_modulus_in_GPa": 15, "shear_modulus_in_GPa": 12, "Young's_modulus_in_GPa": 29}, "structure": {"cell": {"a": 5.542, "b": 5.951, "c": 6.475}, "sites": [["Fe", "4a", 0.25, 0, 0], ["Te", "4g", 0, 0.25, 0.2553]], "relaxed_in": "r²SCAN", "starting_structure": "a calculated one from the Materials Project"}, "notes_on_the_results": {"notes": ["Elastic constants in GPa (atoms relaxed under strains of about 1%, x along a and y in the plane of a and b): C₁₁ = 62.7, C₁₂ = 8.7, C₁₃ = 5.1, C₂₂ = 49.5, C₂₃ = 4.6, C₃₃ = 13.8, C₄₄ = 6.2, C₅₅ = 7.9, C₆₆ = 22.3.", "A polycrystal, by Hill's mean: bulk modulus 14.9 GPa, shear modulus 12.2 GPa, Young's modulus 28.7 GPa, Poisson's ratio 0.18. The crystal is so anisotropic that the mean is only a rough guide, since Reuss's and Voigt's bounds put the bulk modulus between 11.6 and 18.1 GPa and the shear modulus between 9.9 and 14.4 GPa."], "on_the_method": {"caveats": ["Its layers, chains or molecules are all but unbound in this functional, so its volume probably depends on where the relaxation stopped."]}}, "run_times": {"this_calculation": ["The learned potential PET-OMat, finite-difference Hessian to precondition DFT's relaxation, 7 runs (8 atoms): 9 to 13 s each on 4 vCPUs (AMD EPYC), summing to 83 s.", "VASP, r²SCAN relaxation in a fixed cell for the elastic constants, 6 runs (8 atoms, 256 k-points, spin-polarised): from 19 min to 38 min (both of those: 5 steps) on 32 vCPUs (AMD EPYC), summing to 3.1 h.", "VASP, r²SCAN relaxation in a fixed cell for the elastic constants (8 atoms, 256 k-points, spin-polarised, 3 steps): 30 min on 16 vCPUs (AMD EPYC).", "Together these used 107 vCPU-hours."]}}